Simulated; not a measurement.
{"formula": "CuBO2", "space_group": "I-42d", "property": "Pockels effect", "method": {"name": "r²SCAN perturbation theory for χ⁽²⁾, the Raman tensors, the Born charges and the vibrations at Γ, in a clamped cell at 0 K and at low optical frequency", "program": "The DFT code, with our own scripts for combining those by Veithen, Gonze and Ghosez's formula", "known_error": "In our tests on three crystals whose gaps in r²SCAN are under 1.5 eV, CdSe's r was 0.9 times the measured one, GaAs's 1.4 times, and CuCl's had the wrong sign."}, "notes": ["r is in Voigt's notation, with x, y and z along a, b and c. Symmetry gives the entries that aren't listed, and all change sign in the inverted crystal.", "Each largest value is over all polarisations of the light and directions of the field. The field's sense, which isn't given, is the one that makes r positive, and its parts' signs follow that.", "A field E changes the refractive index n by −n³rE/2.", "Copper's filled 3d levels lie too high in r²SCAN, which often makes the gap far too narrow, so the electrons' response may be several times too large.", "A direction in square brackets is a lattice vector's.", "The remaining notes are on the crystal's structure and ground state.", "r²SCAN binds monovalent Cu in oxides too weakly against divalent Cu and the metal, by about 0.1 eV for each Cu atom in our test against measurement. So it makes Cu₂O unstable against CuO and Cu, though the real one is stable.", "r²SCAN puts Cu's and Ag's filled d levels too high, so such a compound's gap is typically 0.8 to 1.5 eV too narrow, and can close."], "values": {"largest_r_pm_per_V": 4.36, "largest_n3r_pm_per_V": 38.9, "largest_n3r_over_the_permittivity_along_the_field_pm_per_V": 3.48, "of_the_largest_r": {"light_polarised": "along [110]", "field": "along c", "electrons_part_pm_per_V": 0.43, "ions_part_pm_per_V": 3.93, "clamped_permittivity_along_the_field": 11.2, "vibrations_that_give_most": [{"frequency_cm-1": 147, "part_pm_per_V": 3.8, "kinetic_energy": "45% on O, 40% on Cu and 14% on B"}]}, "r_pm_per_V": {"r63": 4.36, "r41": 1.19}, "electrons_parts_pm_per_V": {"r63": 0.43, "r41": 0.42}, "ions_parts_pm_per_V": {"r63": 3.93, "r41": 0.77}, "refractive_indices_for_light_polarised": {"across c": 2.074, "along c": 2.087}}, "structure": {"cell": {"a": 4.326, "c": 6.856}, "sites": [["Cu", "4a", 0, 0, 0], ["B", "4b", 0, 0, 0.5], ["O", "8d", 0.3694, 0.25, 0.125]], "relaxed_in": "r²SCAN", "starting_structure": "a guess, made by putting other elements into a known structure and scaling its cell"}, "ground_state": {"method": "r²SCAN", "program": "dft", "energy_above_hull_meV_per_atom": 232, "magnetic_order": "none"}, "notes_on_the_results": {"notes": ["The electrons' response keeps r²SCAN's own gap, which is about 1.1 eV on its k-mesh, though a mesh can miss the band edges. The cell is clamped, as above its acoustic resonances, so the part that a piezoelectric strain adds is left out.", "The product n³r is largest for about the same light and field as r.", "The ratio of n³r to the clamped permittivity along the field is largest for about the same light and field as r."]}, "run_times": {"this_property": ["r²SCAN DFPT Raman tensors and χ⁽²⁾ with their ground state (8 atoms, 6×6×6 k-mesh, 8×8×8 k-mesh for the density and further k-points of its own for the field's response): 57 s on 16 vCPUs (AMD EPYC).", "r²SCAN DFPT Γ-point phonons, permittivity and Born charges with their ground state (8 atoms, 7×7×7 k-mesh, further k-points of its own for the field's response): 22 s on 16 vCPUs (AMD EPYC).", "Together these used 21 vCPU-minutes."]}}